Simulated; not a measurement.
{"formula": "Fe3RhIr12", "space_group": "P4/mmm", "property": "Mössbauer parameters", "of": {"nucleus": "193Ir"}, "method": {"name": "r²SCAN", "program": "dft", "known_error": "These runs use the DFT code's usual PAW data, as the ground state did."}, "notes": ["The hyperfine field rests on the calculated magnetic order, leaves out its orbital and dipolar parts, which can be as large, and isn't given as a value. It has hardly been tested at this nucleus, and may be several times off.", "Spin–orbit coupling is left out, which can move the gradients at and beside Ir. In our tests it moved some heavy elements' by next to nothing, and Bi's in Bi₂Se₃ by over half.", "The gradients are those of the magnetic state, whose order, uneven filling of the orbitals or slight distortion can give a site a gradient or an asymmetry that the structure's symmetry forbids.", "A range runs over a site's atoms, which the magnetic state makes differ.", "The remaining notes are on the crystal's structure and ground state.", "r²SCAN puts the magnetic metals Cr, Fe and Co too low in energy beside many of their compounds, so one that has been made can seem unstable, most of all where that element is among its competing phases.", "r²SCAN can give a metal moments that are too large, or that the real one lacks, and can choose the wrong order."], "caution": "Some of these results are doubtful; see the notes after them.", "structure": {"cell": {"a": 3.811, "c": 15.272}, "sites": [["Fe", "1a", 0, 0, 0], ["Fe", "2g", 0, 0, 0.248], ["Rh", "1b", 0, 0, 0.5], ["Ir", "1c", 0.5, 0.5, 0], ["Ir", "1d", 0.5, 0.5, 0.5], ["Ir", "2h", 0.5, 0.5, 0.2494], ["Ir", "4i", 0, 0.5, 0.1249], ["Ir", "4i", 0, 0.5, 0.3743]], "relaxed_in": "r²SCAN", "starting_structure": "a calculated one from the Alexandria database"}, "values": {"sites": {"Ir1": {"isomer_shift_mm_per_s": 0.4, "quadrupole_splitting_mm_per_s": -0.81, "Vzz_1e21_V_per_m2": -5.2, "asymmetry": 0.16, "Vzz_axis": "along c", "contact_hyperfine_field_T": null}, "Ir2": {"isomer_shift_mm_per_s": 0.28, "quadrupole_splitting_mm_per_s": -0.16, "contact_hyperfine_field_T": null}, "Ir3": {"isomer_shift_mm_per_s": 0.36, "quadrupole_splitting_mm_per_s": -0.81, "Vzz_1e21_V_per_m2": -5.26, "asymmetry": 0.01, "Vzz_axis": "along c", "contact_hyperfine_field_T": null}, "Ir4": {"isomer_shift_mm_per_s": {"from": 0.36, "to": 0.4}, "quadrupole_splitting_mm_per_s": {"from": -0.83, "to": -0.56}, "Vzz_1e21_V_per_m2": {"from": -5.33, "to": -3.58}, "asymmetry": 0.18, "Vzz_axis": "at right angles to c", "contact_hyperfine_field_T": null}, "Ir5": {"isomer_shift_mm_per_s": {"from": 0.31, "to": 0.33}, "quadrupole_splitting_mm_per_s": {"from": -0.55, "to": -0.4}, "Vzz_1e21_V_per_m2": {"from": -3.56, "to": -2.62}, "asymmetry": {"from": 0.07, "to": 0.13}, "Vzz_axis": "at right angles to c", "contact_hyperfine_field_T": null}}, "mean_isomer_shift_mm_per_s": 0.35}, "ground_state": {"method": "r²SCAN", "program": "dft", "energy_above_hull_meV_per_atom": 31, "magnetic_order": "antiferromagnetic"}, "notes_on_the_results": {"notes": ["The parameters are for atoms at rest. Velocities are for the γ ray of 73 keV. The splitting has the sign of eQVzz, for the ground level's tabulated quadrupole moment Q of +751 mb (Stone, IAEA, INDC(NDS)-0833, 2021). A site's number counts its element's sites in the structure's order.", "At Ir1, a coarser mesh of k-points changes the quadrupole splitting by 0.06 mm/s.", "At Ir1 the calculation gives a contact hyperfine field of zero.", "At Ir2, a coarser mesh of k-points changes the quadrupole splitting by 0.08 mm/s.", "So its gradient, in 10²¹ V/m², isn't given as a value: Vzz = −0.95 along c and η = 0.88.", "At Ir2 the calculation gives a contact hyperfine field of zero.", "At Ir3, a coarser mesh of k-points changes the quadrupole splitting by 0.06 mm/s.", "At Ir3 the calculation gives a contact hyperfine field of zero.", "At Ir4, a coarser mesh of k-points changes the quadrupole splitting by 0.05 mm/s.", "At Ir4 the calculation gives a contact hyperfine field of zero.", "At Ir5, a coarser mesh of k-points changes the quadrupole splitting by 0.06 mm/s.", "At Ir5 the calculation gives a contact hyperfine field of size 0.0 to 17.0 T.", "By Löwdin's projections in the DFT code, Ir1's d orbitals hold 7.96 electrons, and dxy + dx²−y² − (dxz + dyz)/2 − dz² is +0.10, with z along the axis of Vzz; Ir3's d orbitals hold 7.95 electrons, and dxy + dx²−y² − (dxz + dyz)/2 − dz² is +0.10, with z along the axis of Vzz; Ir4's d orbitals hold 7.96 electrons, and dxy + dx²−y² − (dxz + dyz)/2 − dz² is +0.10, with z along the axis of Vzz. These counts move charge from anions to cations, so they compare only between sites with like neighbours, and to about 0.03 electron. A positive imbalance makes Vzz more positive, but uneven p orbitals, which aren't counted, often outweigh it.", "The isomer shift is against Ir metal, from the density at the nucleus by a straight line that is fitted to the measured shifts of 7 sites. So few sites make the known error itself unsure, and five of them are complex ions, which we calculated in salts of our own choice."]}, "run_times": {"this_property": ["r²SCAN single point with electric field gradients (32 atoms, 224 k-points, spin-polarised): 2.1 min on 16 vCPUs (Intel Xeon).", "r²SCAN single point with electric field gradients on a coarser k-mesh as a check (32 atoms, 112 k-points, spin-polarised): 2.4 min on 16 vCPUs (Intel Xeon).", "r²SCAN single point (32 atoms, 352 k-points, spin-polarised): 7.0 min on 16 vCPUs (Intel Xeon).", "Together these used 3.1 vCPU-hours."]}}